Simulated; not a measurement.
{"formula": "GaVO4", "space_group": "Cmcm", "property": "phonon spectrum", "method": {"name": "harmonic phonons by finite displacements in r²SCAN", "program": "The DFT code for the forces and phonopy 4.13 for the interpolation, with our own scripts for the force constants and sums", "known_error": "In our tests of r²SCAN on insulators without moments, the highest optical frequency at Γ, without any longitudinal shift, was typically 1.3% from the measured one (91 crystals) and the entropy at 298 K 1.2% (62), with nine in ten within about 6 and 4%, but one soft polar mode was 30% too low."}, "notes": ["The force constants are from frozen waves at 10 distinct wavevectors, on a superlattice that is at least 11 Å across.", "The LO–TO splitting is from Born charges and ε∞ found by perturbation theory with r²SCAN.", "The optical frequencies at Γ are without the shift of the longitudinal modes.", "The sums over the modes are given whether or not the crystal survives to each temperature, and leave out anharmonicity and thermal expansion.", "An instability between the calculated wavevectors could be missed, as could a weak one to a uniform strain.", "The Debye temperature is that of a Debye spectrum with the same mean frequency, and can lie far from the usual one, which rests on the sound waves.", "The dispersion's lines are in the reciprocal axes of the conventional cell, and run from Γ up to the wave that doubles the primitive cell. A point with * is interpolated, which is least sure for the lowest branches, and can make a real mode imaginary. At ζ = 0 the longitudinal modes have their shift for that direction.", "Wavevectors q are in the reciprocal axes of the conventional cell. After ≡ comes the shortest equivalent one.", "The remaining notes are on the crystal's structure and ground state.", "In our tests on thirteen oxides of pentavalent V, the gap in r²SCAN was from 13% narrower than the measured one to 30% wider, and more often wider."], "structure": {"cell": {"a": 5.576, "b": 8.194, "c": 6.017}, "sites": [["Ga", "4a", 0, 0, 0], ["V", "4c", 0, 0.3579, 0.25], ["O", "8f", 0, 0.238, 0.0297], ["O", "8g", 0.2338, 0.9794, 0.25]], "relaxed_in": "r²SCAN", "starting_structure": "a calculated one from the Alexandria database"}, "values": {"has_imaginary_modes": false, "highest_frequency_cm-1": 1032, "optical_frequencies_at_gamma_cm-1": [158, 161, 169, 184, 198, 230, 231, 234, 240, 270, 282, 315, 329, 344, 368, 376, 382, 389, 404, 416, 418, 429, 444, 461, 464, 641, 668, 763, 771, 896, 937, 949, 963], "highest_longitudinal_frequency_at_gamma_cm-1": 1032, "frequencies_at_zone_boundary_cm-1": {"q = (1/2, 1/2, 0)": [90, 104, 129, 148, 159, 189, 192, 206, 215, 249, 264, 266, 269, 285, 308, 323, 338, 355, 372, 372, 374, 376, 407, 414, 428, 458, 492, 500, 698, 728, 770, 830, 914, 918, 964, 986], "q = (0, 0, 1/2)": [97, 97, 104, 104, 141, 141, 213, 213, 241, 241, 257, 257, 278, 278, 296, 296, 348, 348, 377, 377, 408, 408, 427, 427, 432, 432, 488, 488, 654, 654, 764, 764, 943, 943, 981, 981], "q = (1, 0, 0) ≡ (0, 1, 0)": [103, 107, 153, 159, 170, 170, 176, 192, 220, 232, 261, 269, 271, 280, 283, 300, 320, 320, 358, 366, 367, 388, 392, 425, 451, 455, 493, 540, 658, 690, 821, 826, 910, 924, 958, 1020], "q = (1, 0, 1/2) ≡ (0, 1, 1/2)": [108, 108, 161, 161, 170, 170, 211, 211, 233, 233, 258, 258, 265, 265, 294, 294, 327, 327, 332, 332, 403, 403, 430, 430, 442, 442, 495, 495, 674, 674, 821, 821, 932, 932, 982, 982], "q = (1/2, 1/2, 1/2)": [120, 120, 143, 143, 176, 176, 206, 206, 228, 228, 255, 255, 278, 278, 329, 329, 347, 347, 360, 360, 379, 379, 417, 417, 447, 447, 485, 485, 706, 706, 792, 792, 933, 933, 970, 970]}, "dispersion_cm-1": {"(ζ, 0, 0)": {"ζ = 0": [0, 0, 0, 158, 161, 169, 184, 198, 231, 234, 240, 246, 270, 282, 329, 343, 368, 376, 382, 388, 389, 404, 416, 418, 429, 444, 461, 464, 641, 763, 771, 868, 896, 937, 949, 963], "ζ = 1/2": [97, 110, 133, 145, 164, 181, 188, 189, 232, 254, 258, 268, 278, 287, 312, 336, 339, 341, 358, 365, 376, 379, 405, 415, 434, 452, 473, 513, 703, 724, 769, 855, 909, 923, 955, 983], "ζ = 1": [103, 107, 153, 159, 170, 170, 176, 192, 220, 232, 261, 269, 271, 280, 283, 300, 320, 320, 358, 366, 367, 388, 392, 425, 451, 455, 493, 540, 658, 690, 821, 826, 910, 924, 958, 1020]}, "(0, ζ, 0)": {"ζ = 0": [0, 0, 0, 158, 161, 169, 184, 198, 230, 231, 234, 240, 282, 310, 315, 336, 344, 368, 376, 382, 389, 416, 418, 426, 429, 461, 464, 480, 641, 668, 763, 822, 896, 937, 949, 1032], "ζ = 1/2": [69, 76, 115, 154, 157, 170, 180, 206, 224, 228, 253, 263, 286, 287, 310, 312, 313, 329, 369, 379, 391, 396, 414, 417, 419, 472, 481, 512, 650, 679, 798, 823, 903, 931, 952, 1027], "ζ = 1": [103, 107, 153, 159, 170, 170, 176, 192, 220, 232, 261, 269, 271, 280, 283, 300, 320, 320, 358, 366, 367, 388, 392, 425, 451, 455, 493, 540, 658, 690, 821, 826, 910, 924, 958, 1020]}, "(0, 0, ζ)": {"ζ = 0": [0, 0, 0, 161, 164, 169, 198, 205, 230, 231, 234, 240, 270, 282, 315, 329, 344, 368, 382, 388, 389, 404, 416, 418, 444, 461, 464, 484, 641, 668, 763, 771, 937, 949, 963, 994], "ζ = 1/4*": [49, 55, 83, 140, 147, 163, 202, 214, 225, 236, 246, 264, 265, 280, 313, 314, 345, 356, 361, 404, 405, 406, 408, 417, 438, 455, 475, 488, 645, 664, 763, 768, 939, 947, 969, 991], "ζ = 1/2": [97, 97, 104, 104, 141, 141, 213, 213, 241, 241, 257, 257, 278, 278, 296, 296, 348, 348, 377, 377, 408, 408, 427, 427, 432, 432, 488, 488, 654, 654, 764, 764, 943, 943, 981, 981]}}, "density_of_states": {"bin_width_cm-1": 100, "percent_of_modes": [3, 17, 20, 21, 16, 1, 4, 5, 3, 10, 1]}, "mean_frequency_cm-1": 418, "mean_frequency_by_element_cm-1": {"Ga": 217, "V": 424, "O": 467}, "debye_temperature_of_the_mean_frequency_K": 802, "widest_gap_cm-1": 101, "branch_groups": [{"branches": 28, "range_cm-1": [0, 540], "kinetic_energy_percent": {"O": 64, "Ga": 21, "V": 15}}, {"branches": 4, "range_cm-1": [641, 868], "kinetic_energy_percent": {"O": 77, "V": 23}}, {"branches": 4, "range_cm-1": [896, 1032], "kinetic_energy_percent": {"O": 77, "V": 22}}], "zero_point_energy_meV_per_atom": 77.7, "vibrational_free_energy_meV_per_atom": {"50 K": 78, "100 K": 77, "200 K": 70, "298 K": 56, "600 K": -20, "1000 K": -175}, "vibrational_entropy_J_per_K_mol_atoms": {"50 K": 0.7, "100 K": 3.3, "200 K": 10.3, "298 K": 16.7, "600 K": 31.0, "1000 K": 42.9}, "isochoric_heat_capacity_J_per_K_mol_atoms": {"50 K": 1.8, "100 K": 6.5, "200 K": 13.9, "298 K": 17.8, "600 K": 22.5, "1000 K": 24.0}, "isochoric_specific_heat_at_298_K_J_per_g_K": 0.579, "mean_on_site_force_constant_N_per_m": {"Ga": 239, "V": 794, "O": 265}, "rms_displacement_along_one_axis_at_298_K_Å": {"Ga": 0.068, "V": 0.062, "O": 0.08}, "rms_displacement_along_one_axis_at_0_K_Å": {"Ga": 0.037, "V": 0.036, "O": 0.055}, "rms_displacement_by_axis_at_298_K_Å": {"Ga": {"a": 0.07, "b": 0.071, "c": 0.062}, "V": {"a": 0.057, "b": 0.061, "c": 0.068}, "O": {"a": 0.081, "b": 0.08, "c": 0.08}}}, "ground_state": {"method": "r²SCAN", "program": "dft", "energy_above_hull_meV_per_atom": 0, "magnetic_order": "none"}, "notes_on_the_results": {"notes": ["The zone's boundary is listed only where a wave doubles the cell. The softest mode there has 45% of its kinetic energy on Ga, 30% on O and 25% on V, and moves the atoms mostly along b."]}, "run_times": {"this_property": ["r²SCAN single point, 55 runs: from 11 s (12 atoms, 64 k-points) to 32 s (24 atoms, 32 k-points) on 4 vCPUs (AMD EPYC), summing to 23 min.", "r²SCAN single point, 24 runs (48 atoms, 16 k-points): 12 to 33 s each on 16 vCPUs (AMD EPYC), summing to 7.3 min.", "r²SCAN DFPT permittivity and Born charges with their ground state (12 atoms, 60 k-points, further k-points of its own for the field's response): 5 s on 16 vCPUs (AMD EPYC).", "phonopy, phonon spectrum and thermal properties from given force constants (12 atoms): 3 s on 4 vCPUs (AMD EPYC).", "phonopy, phonon density of states from given force constants (12 atoms): 3 s on 4 vCPUs (AMD EPYC).", "phonopy, phonon dispersion from given force constants (12 atoms): 2 s on 4 vCPUs (AMD EPYC).", "Together these used 3.5 vCPU-hours."]}}